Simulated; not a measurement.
{"formula": "Ta2Co3Ge", "space_group": "P6_3/mmc", "property": "magnetic moments under pressure", "method": {"name": "r²SCAN, from cells of slightly less and more volume with the shape and atoms relaxed, at 0 K", "program": "dft", "known_error": "In our tests of r²SCAN on three strongly magnetic metals, the net moment's fall with pressure was within 12% of the measured one in two of them, but three times too small in YFe₂, and in 29 crystals whose d ln m/d ln V was 1 or more, another meta-GGA found no magnetic order in half, and typically differed by a factor of two in the rest."}, "notes": ["The values leave out spin–orbit coupling.", "The remaining notes are on the crystal's structure and ground state.", "r²SCAN puts the magnetic metals Cr, Fe and Co too low in energy beside many of their compounds, so one that has been made can seem unstable, most of all where that element is among its competing phases.", "r²SCAN can give a metal moments that are too large, or that the real one lacks, and can choose the wrong order."], "values": {"log_moment_slope_with_log_volume": 10.7, "hydrostatic_bulk_modulus_GPa": 218}, "structure": {"cell": {"a": 4.85, "c": 7.624}, "sites": [["Ta", "4f", "1/3", "2/3", 0.0603], ["Co", "6h", 0.8287, 0.6574, 0.25], ["Ge", "2a", 0, 0, 0]], "relaxed_in": "r²SCAN", "starting_structure": "a calculated one from the Materials Project"}, "ground_state": {"method": "r²SCAN", "program": "dft", "energy_above_hull_meV_per_atom": 77, "magnetic_order": "antiferromagnetic"}, "notes_on_the_results": {"notes": ["With 2% less and more volume (steps of 0.02 in ln V), and the shape and atoms relaxed, in the same magnetic order, the pressure changes by +4.61 and −4.12 GPa, which is a bulk modulus of 218 GPa. Each 1% of volume changes a by 0.33% and c by 0.34%.", "The integral of the spin density's size, which is 0.41 μB per atom, changes by −21.49% when squeezed and by +21.17% when stretched, so d ln m/d ln V is 10.66."]}, "run_times": {"this_property": ["r²SCAN relaxation in a fixed cell, 8 runs (24 atoms, 300 k-points, spin-polarised): from 1.8 min (2 steps) to 3.5 min (4 steps) on 16 vCPUs, summing to 20 min."]}}